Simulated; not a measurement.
{"formula": "LiTl3F6", "space_group": "Fm-3m", "property": "orbital make-up of the electronic states", "method": {"name": "r²SCAN, with Löwdin's projections of the states", "program": "our DFT code", "known_error": "In our tests on 61 crystals, our DFT code and VASP agreed within 0.05 eV on a centre and 1 point on a share nine times in ten, but another choice of orbitals often changes a share by 10 to 60% of itself, and typically moves a centre by 0.1 eV, or by 0.3 for an early metal's d and 0.7 for a metal's p."}, "notes": ["Our DFT code projects the states on free atoms' orbitals, made orthogonal by Löwdin's method, and our own script averages over energy, so counts and shares are approximate.", "A shell's centre is the mean energy of the middle 80% of its filled states, over all its element's atoms, and its marks are the means around their 10% and 90% points. Its count includes its share of the bonds, so a formally empty shell has one too.", "What a shell has below the lowest energy that is counted, as in the 2s bands of N, O and F, is left out, so its count can be short.", "Energies are from the valence-band top, and states are counted down to −12 eV, or −17 for Tl 6s. A shell may have gaps between its marks, so its centre is a mean and needn't be a level. Weight in a distant band can pull a mark far out, and the centre too.", "The shares of the highest filled and the lowest empty state are means over any states that are degenerate with them. Those within 0.3 eV can differ, since a flatter band nearby can outweigh that state.", "The rest of the states lies in shells that aren't named, such as most elements' outer s, or in no orbital, as between the atoms. Most metals' empty p shells aren't projected on, so their neighbours' counts and shares take in part of that weight.", "These states are calculated without spin–orbit coupling, which would split Tl 6p.", "The remaining notes are on the crystal's structure and ground state.", "The gap of a halide in r²SCAN is typically 25 to 35% too narrow, by our tests."], "values": {"filled_shells": {"Tl 6s": {"electrons_per_atom": 1.4, "centre_eV": -2.22, "lower_mark_eV": -5.3, "upper_mark_eV": -0.1}, "Tl 6p": {"electrons_per_atom": 0.5, "centre_eV": -3.18, "lower_mark_eV": -4.2, "upper_mark_eV": -1.9}, "F 2p": {"electrons_per_atom": 5.6, "centre_eV": -2.36, "lower_mark_eV": -4.2, "upper_mark_eV": -1.3}}, "shares_within_0.3_eV_of_the_valence_band_top_percent": {"Tl 6s": 54, "F 2p": 44, "Tl 6p": 1, "the rest": 1}, "shares_within_0.3_eV_of_the_conduction_band_bottom_percent": {"Tl 6s": 46, "F 2p": 33, "Tl 6p": 14, "the rest": 6}, "shares_of_the_highest_filled_state_percent": {"Tl 6s": 59, "F 2p": 40, "the rest": 1}, "shares_of_the_lowest_empty_state_percent": {"F 2p": 32, "Tl 6s": 32, "Tl 6p": 28, "the rest": 8}}, "structure": {"cell": {"a": 8.49}, "sites": [["Li", "4a", 0, 0, 0], ["Tl", "4b", 0.5, 0.5, 0.5], ["Tl", "8c", 0.25, 0.25, 0.25], ["F", "24e", 0.244, 0, 0]], "relaxed_in": "r²SCAN", "starting_structure": "a calculated one from the Open Quantum Materials Database"}, "ground_state": {"method": "r²SCAN", "program": "our DFT code", "energy_above_hull_meV_per_atom": 10, "magnetic_order": "none"}, "notes_on_the_results": {"notes": ["The remaining notes are on the crystal's structure and ground state.", "The crystal's relaxation began in space group I4/m with 10 atoms in the primitive cell, and ended within 0.03 Å of the higher symmetry of space group Fm-3m."]}, "run_times": {"this_property": ["Our DFT code, r²SCAN single point with density of states (10 atoms, 6×6×6 k-mesh, 13×13×13 k-mesh for the density of states): 16 s on 16 vCPUs (Intel Xeon)."]}}